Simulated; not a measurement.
{"formula": "Co3Al2Si3", "space_group": "P-1", "property": "relaxed structure and formation energy", "method": {"name": "r²SCAN", "program": "dft", "known_error": "On magnetic metals in our tests, it missed measured formation enthalpies by 0.08 eV per atom and volumes by 2% on average. Its competing phases and elements may have used one too. Put on one zero, their energies agreed within 0.13 meV per atom in nine of ten, but about one magnetic run in fifty ended in another state."}, "notes": ["A learned potential took the relaxation's first steps, and DFT finished it. No distortion of lower symmetry was looked for, except any that an order of spins or orbitals brings, so the crystal may be unstable against one.", "The hull is built from a list of measured and predicted phases of these elements, in the same method. Most of those were relaxed by a learned potential and then loosely by DFT, which in a few left the potential's cell as it was.", "In our tests the cohesive energies of 22 transition metals missed by 0.4 eV per atom on average, and a compound carries its elements' errors in proportion.", "The states at the Fermi level are averaged over about 0.1 eV.", "A label such as Co1 counts that element's sites, in the structure's order.", "The formation energy is relative to ferromagnetic fcc Co (lower in r²SCAN than its usual form), fcc Al and diamond Si.", "Our list of phases has no other structure of this formula, so none was compared.", "r²SCAN puts the magnetic metals Cr, Fe and Co too low in energy beside many of their compounds, so one that has been made can seem unstable, most of all where that element is among its competing phases. In our tests, the formation energies of CoSb, Co₂P, Zr₂Co, HfCo₂, FeGe, FeSi and Cr₃Si lay about 0.1 to 0.2 eV per atom above measured ones, but those of Pt's alloys with Cr or Fe (CrPt₃, FePt, FePt₃ and Fe₃Pt) lay about as far below."], "caution": "Some of these results are doubtful; see the notes after them.", "values": {"formation_energy_eV_per_atom": -0.351, "energy_above_hull_meV_per_atom": 113, "cohesive_energy_eV_per_atom": 4.77, "band_gap_eV": 0.0, "states_at_fermi_level_per_eV_per_atom": 0.28, "unenhanced_sommerfeld_coefficient_mJ_per_K2_per_mol_of_atoms": 0.66, "density_g_per_cm3": 5.43, "volume_Å3_per_atom": 12.03, "magnetic_order": "ferromagnetic", "kind_of_order_is_decided_in_this_method": false, "net_moment_μB_per_formula_unit": 0.96, "dimensions_of_bonding": 3, "is_polar": false, "nearest_neighbours_Å": {"Co–Si": 2.23, "Co–Al": 2.38}, "neighbours": {"Co1": "6 Si at 2.26 to 2.59 Å, 2 Al at 2.46 and 2.53 Å and 1 Co at 2.71 Å", "Co2": "3 Si (1 at 2.25, 1 at 2.27 and 1 at 2.37 Å), 5 Al at 2.38 to 2.53 Å and 3 Co (1 at 2.71, 1 at 2.78 and 1 at 2.83 Å)", "Co3": "6 Si at 2.23 to 2.47 Å, 3 Al (1 at 2.46, 1 at 2.48 and 1 at 2.98 Å) and 3 Co (1 at 2.71, 1 at 2.78 and 1 at 2.85 Å)", "Al1": "5 Co at 2.43 to 2.53 Å, 6 Si at 2.62 to 2.94 Å and 2 Al at 2.71 and 2.77 Å", "Al2": "5 Co (4 at 2.38 to 2.46 and 1 at 2.98 Å), 3 Si (1 at 2.43, 1 at 2.65 and 1 at 2.75 Å) and 3 Al (1 at 2.61, 1 at 2.71 and 1 at 2.77 Å)", "Si1": "6 Co at 2.27 to 2.47 Å, 3 Al (1 at 2.43, 1 at 2.65 and 1 at 2.94 Å) and 3 Si (1 at 2.70, 1 at 2.82 and 1 at 2.91 Å)", "Si2": "4 Co at 2.23 to 2.48 Å, 2 Si at 2.39 and 2.41 Å and 2 Al at 2.62 and 2.92 Å [3 more Si at 2.82 to 2.91 Å]", "Si3": "5 Co at 2.25 to 2.59 Å, 1 Si at 2.50 Å and 4 Al at 2.75 to 2.89 Å"}, "lowest_mixture_of_other_formulas": [{"formula": "Co2AlSi2", "space_group": "P3m1", "share_of_atoms": 0.625, "formation_energy_eV_per_atom": -0.483, "structure_is_from": "our own calculations"}, {"formula": "Co2Al3Si", "space_group": "Fd-3m", "share_of_atoms": 0.25, "formation_energy_eV_per_atom": -0.447, "structure_is_by_analogy": true}, {"formula": "CoSi2", "space_group": "Fm-3m", "share_of_atoms": 0.125, "formation_energy_eV_per_atom": -0.401, "structure_is_from": "the Materials Project"}], "energy_above_that_mixture_meV_per_atom": 113}, "structure": {"cell": {"a": 4.662, "b": 6.259, "c": 7.346, "alpha": 97.48, "beta": 108.44, "gamma": 103.81}, "sites": [["Co", "2i", 0.0152, 0.2998, 0.4148], ["Co", "2i", 0.1374, 0.3191, 0.0622], ["Co", "2i", 0.3838, 0.0071, 0.2219], ["Al", "2i", 0.0904, 0.65, 0.2767], ["Al", "2i", 0.3956, 0.675, 0.0083], ["Si", "2i", 0.1497, 0.9884, 0.8709], ["Si", "2i", 0.2701, 0.0468, 0.5127], ["Si", "2i", 0.4569, 0.5903, 0.6474]], "relaxed_in": "r²SCAN", "before_relaxation": {"source": "a guess, made by putting other elements into another crystal's structure, and relaxing or resizing it with learned potentials", "space_group": "P-1", "cell": {"a": 4.646, "b": 6.206, "c": 7.261, "alpha": 100.75, "beta": 106.04, "gamma": 99.7}, "sites": [["Co", "2i", 0.0588, 0.2999, 0.4195], ["Co", "2i", 0.1359, 0.3155, 0.0593], ["Co", "2i", 0.3382, 0.0065, 0.2241], ["Al", "2i", 0.034, 0.6389, 0.271], ["Al", "2i", 0.4156, 0.6721, 0.0592], ["Si", "2i", 0.1893, 0.9746, 0.882], ["Si", "2i", 0.2712, 0.0272, 0.5333], ["Si", "2i", 0.456, 0.6022, 0.6526]]}}, "notes_on_the_results": {"notes": ["The magnetic order is undecided, since the lowest states are too close to rank with confidence. DFT often gives a metal weak moments that the real one lacks, so this one's may not be real.", "Its electrons could fill whole bands, but these overlap the next by at least 1.05 eV."]}, "run_times": {"relaxation_and_ground_state": ["The learned potential PET-OMat, first guess at the structure, which DFT may not use (16 atoms): 8 s on 4 vCPUs (AMD EPYC).", "r²SCAN single point, 30 runs: from 8 s (16 atoms, 192 k-points, light settings) to 87 s (32 atoms, 280 k-points, spin-polarised) on 16 vCPUs, summing to 17 min.", "r²SCAN relaxation, 5 runs: from 33 s (16 atoms, 240 k-points, 9 steps) to 7.4 min (16 atoms, 560 k-points, spin-polarised, 18 steps) on 16 vCPUs (AMD EPYC), summing to 21 min.", "r²SCAN single point, 10 runs (spin-polarised, light settings): from 36 s to 5.3 min (both of those: 16 atoms, 192 k-points) on 16 vCPUs (AMD EPYC), summing to 28 min.", "r²SCAN single point with band energies (16 atoms, 560 k-points, bands at 564 k-points, spin-polarised): 89 s on 16 vCPUs (AMD EPYC).", "Together these used 18 vCPU-hours."]}}